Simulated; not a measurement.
{"formula": "Ba2SnSe2S2", "space_group": "P2_1/m", "property": "electric field gradients and quadrupole couplings", "method": {"name": "r²SCAN+rVV10", "program": "dft", "known_error": "In our tests on 74 crystals, 83 quadrupole couplings of various elements lay typically 10% from the measured ones, and within 25% four times in five, though small ones can be far off."}, "notes": ["The gradients are for atoms at rest. Vzz is the tensor's principal value of largest size. A coupling is the size of eQVzz/h, for the isotope's tabulated quadrupole moment Q (Stone, IAEA, INDC(NDS)-0833, 2021). A site's number counts its element's sites in the structure's order.", "Spin–orbit coupling is left out, which can move the gradients at and beside Sn. In our tests it moved some heavy elements' by next to nothing, and Bi's in Bi₂Se₃ by over half.", "The remaining notes are on the crystal's structure and ground state.", "The gap in r²SCAN+rVV10 is typically 20 to 30% too narrow, by our tests."], "caution": "Some of these results are doubtful; see the notes after them.", "structure": {"cell": {"a": 7.283, "b": 6.977, "c": 8.894, "beta": 108.18}, "sites": [["Ba", "2e", 0.2187, 0.25, 0.0555], ["Ba", "2e", 0.2428, 0.25, 0.5591], ["Sn", "2e", 0.7717, 0.25, 0.197], ["Se", "2e", 0.587, 0.25, 0.3917], ["Se", "2e", 0.5947, 0.25, 0.906], ["S", "4f", 0.0025, 0.0096, 0.7434]], "relaxed_in": "r²SCAN+rVV10", "starting_structure": "a guess, made by putting other elements into another crystal's structure, and relaxing or resizing it with learned potentials"}, "values": {"sites": {"Ba1": {"Vzz_1e21_V_per_m2": -6.76, "asymmetry": 0.04, "isotope": "137Ba", "quadrupole_coupling_size_MHz": 38.5, "highest_NQR_line_MHz": 19.3}, "Ba2": {"Vzz_1e21_V_per_m2": 4.17, "asymmetry": 0.89, "isotope": "137Ba", "quadrupole_coupling_size_MHz": 23.8, "highest_NQR_line_MHz": 13.4}, "Sn": {"Vzz_1e21_V_per_m2": -1.98, "asymmetry": 0.38}, "Se1": {"Vzz_1e21_V_per_m2": 32.1, "asymmetry": 0.11}, "Se2": {"Vzz_1e21_V_per_m2": 32.0, "asymmetry": 0.02}, "S": {"Vzz_1e21_V_per_m2": 12.0, "asymmetry": 0.1, "Vzz_axis": "towards a neighbouring Sn", "isotope": "33S", "quadrupole_coupling_size_MHz": 20.2, "highest_NQR_line_MHz": 10.1}}}, "ground_state": {"method": "r²SCAN+rVV10", "program": "dft", "energy_above_hull_meV_per_atom": 0, "magnetic_order": "none"}, "notes_on_the_results": {"notes": ["Among the atoms of S, Vzz lies along 2 different directions.", "By Löwdin's projections, S's p orbital along the axis of Vzz holds 1.36 electrons, and the two across it 1.67 each on average. These counts move charge from anions to cations, so they compare only between sites with like neighbours, and to about 0.03 electron. In our tests such counts followed large changes of a gradient, but not always those of about 10%.", "Where the asymmetry is near 1, Vzz's sign and axis say little."]}, "run_times": {"this_property": ["r²SCAN+rVV10 single point with electric field gradients (14 atoms, 96 k-points): 11 s on 16 vCPUs (AMD EPYC).", "r²SCAN+rVV10 single point (14 atoms, 96 k-points): 15 s on 16 vCPUs (AMD EPYC).", "Together these used 6.9 vCPU-minutes."]}}